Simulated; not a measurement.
{"material": "amorphous Ta₀.₉Lu₀.₁O₂.₄ on GaN", "family": "amorphous insulators on GaN and silicon carbide", "design": {"channel": "GaN", "host": "Ta", "guest": "Lu", "share": 0.1, "nitrogen": 0}, "what": "one cell of amorphous Ta₀.₉Lu₀.₁O₂.₄", "formula": "Lu3Ta27O72", "method": "Quenched from the melt with the learned potential PET-MAD, which also gave the vibrations, and relaxed with its cell in r²SCAN (our DFT code). The gap with vibrations is from one snapshot, so its difference from the gap at rest is noisy. A gap is at Γ. It passes over one filled level for every 20 anions, and up to as many empty ones that are spread over fewer than ten atoms. The optical permittivity is from r²SCAN in VASP.", "check_against_measurements": {"summary": "Barriers for holes were compared with 18 photoemission values from three groups, mostly of simple oxides on GaN. A change of insulator within one group's values was 0.63 eV off, against 1.03 eV for predicting no change, but among the metal oxides alone it was hardly better than predicting no change. Barriers for electrons failed the same check (1.6 eV off, no better than no change), and oxynitrides, the interface's own dipole and the other properties are unchecked.", "properties": {"barrier for holes": {"bar": "missed, with an error in a change of 0.63 eV, where 0.5 was allowed and predicting no change gives 1.03", "least_change_taken_as_resolved": "0.65 eV"}}, "failed": {"barrier for electrons": "an error in a change of 1.63 eV, against a bar of 0.50 and 1.60 for predicting no change"}}, "known_limit": "Against 12 measured cases on GaN and SiC, ten of this method's conduction edges were within about 0.8 eV, as often high as low. MgO's was about 3 eV too low, and that of an oxide of Al and Ti 1.5 eV too high. So a change in the barrier for electrons between insulators was no better than predicting none.", "caveats": ["By our own rule, a cell is partly crystallised if its cations' strongest Bragg peak is over half a perfect crystal's. Glassy ones have 0.15 to 0.4 of it, and some lie between.", "The hybrid's gaps of these glasses can miss those of real films by about 2 eV either way. Silica's is 9.9 eV against a measured 8.9 (Afanas'ev and Stesmans, 2000), and MgO's barriers on GaN are 2.3 eV for holes and 0.1 for electrons, against a measured 1.2 and 2.8 (Supardan and colleagues, 2019)."], "quench_ps": 13.8, "partly_crystallised": false, "density_g_cm3": 6.905, "optical_permittivity_zz": 3.711, "gap_ev": {"r2scan": 3.864, "hse06": 4.934, "dielectric_dependent_pbe0": 5.882, "dielectric_dependent_pbe0_with_vibrations": 5.605}, "cations": {"Lu": {"anions_around": 6.0, "median_bond_angstrom": 2.2}, "Ta": {"anions_around": 5.556, "median_bond_angstrom": 1.958}}, "largest_force_left_ev_angstrom": 0.022, "structure_from_learned_potential": {"lattice_angstrom": [[11.633, 0.0, 0.0], [0.0, 11.633, 0.0], [0.0, 0.0, 11.633]], "sites_fractional": [["O", 0.0911, 0.6665, 0.497], ["O", 0.656, 0.0967, 0.5583], ["O", 0.1466, 0.5688, 0.0878], ["O", 0.3388, 0.5886, 0.5596], ["Ta", 0.7471, 0.7638, 0.3422], ["Ta", 0.0905, 0.7644, 0.8392], ["O", 0.8809, 0.1498, 0.4595], ["Ta", 0.2754, 0.2734, 0.8615], ["O", 0.4208, 0.7632, 0.2237], ["O", 0.8197, 0.2331, 0.6748], ["Ta", 0.9544, 0.5551, 0.4796], ["O", 0.6654, 0.6274, 0.3593], ["O", 0.7461, 0.7787, 0.7121], ["O", 0.254, 0.1454, 0.9922], ["O", 0.7617, 0.4659, 0.2231], ["Ta", 0.066, 0.4898, 0.9799], ["Ta", 0.8996, 0.3785, 0.717], ["Ta", 0.1278, 0.8178, 0.4133], ["O", 0.4849, 0.0189, 0.2131], ["Ta", 0.3845, 0.8076, 0.9083], ["O", 0.9788, 0.7799, 0.7218], ["O", 0.7171, 0.4084, 0.7251], ["O", 0.4804, 0.493, 0.7479], ["Lu", 0.5311, 0.1847, 0.3173], ["O", 0.9232, 0.5187, 0.6407], ["O", 0.4243, 0.2324, 0.1676], ["O", 0.0993, 0.4539, 0.4993], ["O", 0.0287, 0.7809, 0.9897], ["O", 0.7754, 0.7719, 0.9571], ["O", 0.0733, 0.6049, 0.8554], ["O", 0.0302, 0.3072, 0.6481], ["O", 0.0722, 0.0498, 0.3482], ["O", 0.2621, 0.0821, 0.2396], ["Ta", 0.7707, 0.0239, 0.4414], ["O", 0.7247, 0.8621, 0.4828], ["O", 0.6335, 0.1745, 0.774], ["O", 0.3906, 0.1406, 0.4188], ["O", 0.3621, 0.9253, 0.0524], ["O", 0.4002, 0.1869, 0.7952], ["O", 0.2389, 0.9318, 0.4485], ["O", 0.8591, 0.9317, 0.3335], ["Ta", 0.1772, 0.304, 0.5767], ["Ta", 0.4305, 0.451, 0.5898], ["Lu", 0.2968, 0.6279, 0.1777], ["O", 0.2491, 0.7746, 0.8146], ["O", 0.9251, 0.0946, 0.8935], ["O", 0.5406, 0.4878, 0.4817], ["Ta", 0.5101, 0.0805, 0.8471], ["O", 0.3417, 0.6973, 0.0091], ["Ta", 0.6512, 0.7902, 0.8438], ["Ta", 0.2263, 0.5564, 0.4439], ["O", 0.179, 0.392, 0.9263], ["O", 0.4091, 0.9592, 0.8275], ["O", 0.4298, 0.5084, 0.1319], ["O", 0.1037, 0.9406, 0.8465], ["O", 0.1395, 0.1866, 0.8217], ["O", 0.3889, 0.3376, 0.9694], ["O", 0.0072, 0.8665, 0.5128], ["Ta", 0.0791, 0.073, 0.9236], ["Ta", 0.4868, 0.3723, 0.0942], ["O", 0.8457, 0.98, 0.6234], ["O", 0.2669, 0.3524, 0.7092], ["O", 0.0796, 0.0225, 0.0824], ["Lu", 0.7929, 0.0715, 0.7727], ["O", 0.5511, 0.8219, 0.9989], ["O", 0.6087, 0.3996, 0.98], ["O", 0.14, 0.2439, 0.4054], ["O", 0.8156, 0.4741, 0.4447], ["Ta", 0.8723, 0.8218, 0.604], ["O", 0.6663, 0.6113, 0.8627], ["O", 0.6799, 0.0837, 0.3321], ["O", 0.5076, 0.3036, 0.6198], ["O", 0.9175, 0.5832, 0.0594], ["O", 0.5738, 0.3638, 0.2577], ["O", 0.069, 0.8408, 0.2661], ["O", 0.2685, 0.4961, 0.308], ["Ta", 0.354, 0.0848, 0.1092], ["O", 0.3084, 0.3838, 0.499], ["O", 0.2158, 0.1482, 0.5733], ["Ta", 0.8871, 0.7508, 0.0645], ["O", 0.6707, 0.3072, 0.457], ["Ta", 0.9866, 0.9813, 0.2101], ["O", 0.8452, 0.7122, 0.2234], ["O", 0.6466, 0.8395, 0.2417], ["O", 0.9956, 0.5636, 0.316], ["O", 0.2393, 0.7043, 0.3585], ["O", 0.8804, 0.9072, 0.1124], ["Ta", 0.508, 0.8672, 0.1541], ["Ta", 0.6582, 0.2452, 0.6124], ["Ta", 0.2406, 0.0932, 0.4119], ["Ta", 0.6139, 0.4707, 0.8332], ["O", 0.9386, 0.4043, 0.8633], ["Ta", 0.6675, 0.4546, 0.3676], ["O", 0.5027, 0.1076, 0.0002], ["O", 0.499, 0.7495, 0.8025], ["O", 0.9457, 0.3483, 0.3062], ["O", 0.8621, 0.6984, 0.4813], ["O", 0.9247, 0.1353, 0.2155], ["Ta", 0.9852, 0.2019, 0.3505], ["O", 0.651, 0.9583, 0.8317], ["Ta", 0.9184, 0.4783, 0.2001], ["O", 0.9926, 0.3845, 0.091]]}, "structure_after_r2scan": {"lattice_angstrom": [[11.657, -0.143, -0.061], [-0.143, 11.884, -0.019], [-0.061, -0.019, 11.394]], "sites_fractional": [["O", 0.0908, 0.6685, 0.5011], ["O", 0.6629, 0.0987, 0.565], ["O", 0.1597, 0.566, 0.0826], ["O", 0.3395, 0.5793, 0.5611], ["Ta", 0.7417, 0.7595, 0.3449], ["Ta", 0.0899, 0.7614, 0.8405], ["O", 0.8815, 0.1495, 0.4585], ["Ta", 0.2745, 0.2719, 0.8592], ["O", 0.4209, 0.7699, 0.2285], ["O", 0.8224, 0.2362, 0.6777], ["Ta", 0.9559, 0.5606, 0.485], ["O", 0.6597, 0.625, 0.3606], ["O", 0.7474, 0.7848, 0.7136], ["O", 0.2533, 0.1437, 0.9907], ["O", 0.757, 0.4686, 0.2199], ["Ta", 0.0694, 0.4879, 0.9791], ["Ta", 0.8984, 0.3812, 0.7201], ["Ta", 0.1296, 0.819, 0.4138], ["O", 0.4833, 0.0199, 0.2174], ["Ta", 0.3853, 0.8102, 0.9031], ["O", 0.9754, 0.7771, 0.7237], ["O", 0.7158, 0.4074, 0.7213], ["O", 0.4777, 0.4862, 0.7492], ["Lu", 0.531, 0.1822, 0.3197], ["O", 0.9244, 0.5205, 0.6452], ["O", 0.425, 0.2286, 0.1663], ["O", 0.098, 0.4579, 0.4995], ["O", 0.0328, 0.7783, 0.9946], ["O", 0.7762, 0.7631, 0.9591], ["O", 0.072, 0.6049, 0.8554], ["O", 0.0326, 0.3171, 0.6554], ["O", 0.0703, 0.0553, 0.3475], ["O", 0.2609, 0.0813, 0.2384], ["Ta", 0.7712, 0.0233, 0.4436], ["O", 0.7253, 0.8611, 0.4832], ["O", 0.635, 0.1762, 0.7787], ["O", 0.3872, 0.142, 0.422], ["O", 0.3625, 0.9258, 0.0492], ["O", 0.3991, 0.1853, 0.7972], ["O", 0.2378, 0.9365, 0.4487], ["O", 0.8604, 0.9392, 0.3343], ["Ta", 0.1728, 0.3046, 0.5729], ["Ta", 0.4248, 0.4396, 0.5892], ["Lu", 0.3082, 0.6275, 0.1769], ["O", 0.2484, 0.7743, 0.8117], ["O", 0.9291, 0.088, 0.8886], ["O", 0.536, 0.4778, 0.4784], ["Ta", 0.5093, 0.0813, 0.8438], ["O", 0.3527, 0.6988, 0.0065], ["Ta", 0.6516, 0.7944, 0.8465], ["Ta", 0.2246, 0.5601, 0.444], ["O", 0.1708, 0.387, 0.9156], ["O", 0.4121, 0.9579, 0.8193], ["O", 0.4383, 0.5079, 0.136], ["O", 0.1066, 0.9354, 0.8452], ["O", 0.1426, 0.1808, 0.8139], ["O", 0.3815, 0.3383, 0.9735], ["O", 0.0104, 0.8641, 0.5128], ["Ta", 0.0829, 0.0678, 0.9182], ["Ta", 0.4875, 0.3727, 0.0967], ["O", 0.8504, 0.98, 0.6203], ["O", 0.2755, 0.3513, 0.7043], ["O", 0.0797, 0.0218, 0.0809], ["Lu", 0.7922, 0.0732, 0.7683], ["O", 0.5554, 0.8289, 0.9998], ["O", 0.6056, 0.4015, 0.9804], ["O", 0.1379, 0.2474, 0.4008], ["O", 0.8139, 0.4816, 0.4459], ["Ta", 0.8717, 0.8235, 0.6035], ["O", 0.6599, 0.6148, 0.8556], ["O", 0.6772, 0.0819, 0.335], ["O", 0.5087, 0.3005, 0.6181], ["O", 0.9249, 0.5836, 0.065], ["O", 0.5742, 0.358, 0.2578], ["O", 0.0675, 0.8462, 0.2664], ["O", 0.2706, 0.5003, 0.3081], ["Ta", 0.3543, 0.084, 0.108], ["O", 0.3049, 0.3769, 0.4921], ["O", 0.2055, 0.1512, 0.5741], ["Ta", 0.8895, 0.7469, 0.0682], ["O", 0.6758, 0.3095, 0.4587], ["Ta", 0.9841, 0.9822, 0.2091], ["O", 0.8444, 0.713, 0.2292], ["O", 0.6454, 0.8382, 0.2437], ["O", 0.997, 0.5623, 0.3168], ["O", 0.2365, 0.7054, 0.3584], ["O", 0.8803, 0.9016, 0.1104], ["Ta", 0.5073, 0.8724, 0.1562], ["Ta", 0.6597, 0.2474, 0.6152], ["Ta", 0.2365, 0.0948, 0.4129], ["Ta", 0.6143, 0.4729, 0.8311], ["O", 0.9306, 0.4086, 0.8705], ["Ta", 0.6664, 0.4549, 0.3691], ["O", 0.5042, 0.1043, 0.0004], ["O", 0.4998, 0.7543, 0.7985], ["O", 0.9357, 0.346, 0.3087], ["O", 0.8602, 0.6988, 0.4835], ["O", 0.9238, 0.1337, 0.208], ["Ta", 0.9818, 0.2028, 0.3455], ["O", 0.6527, 0.9589, 0.8301], ["Ta", 0.9157, 0.4759, 0.2027], ["O", 0.9965, 0.3876, 0.0948]]}, "run_times": ["r²SCAN and HSE06 on the channel's crystal in our DFT code (4 atoms): 11 s on 16 vCPUs (Intel Xeon).", "melt, quench and vibrations of the glass with PET-MAD, 6 runs (102 atoms): 1,848 to 4,160 s each on 4 vCPUs (AMD EPYC).", "r²SCAN relaxation of the glass in our DFT code, 6 runs (102 atoms): 271 to 751 s each on 16 vCPUs (Intel Xeon).", "levels of the glass in our DFT code, once with HSE06 and twice with dielectric-dependent PBE0, 6 runs (102 atoms): 366 to 1,119 s each on 16 vCPUs (Intel Xeon).", "melt and quench of the insulator on the channel with PET-MAD, 10 runs (279 atoms): 1,160 to 2,276 s each on 16 vCPUs (AMD EPYC).", "r²SCAN relaxation of the stack in our DFT code, 10 runs (369 atoms): 397 to 1,451 s each on 16 vCPUs (Intel Xeon)."]}